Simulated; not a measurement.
{"series": "on α-cristobalite SiO₂(101) with 4.9 single silanols per nm²: first MMe₃ binds at O–H and loses Me as CH₄; and in this step MeOH replaces the grafted group's Me with OMe, releasing CH₄", "what_changes": "the central atom M", "about": "These values are gathered from the members' own records, and the series may have further members that aren't given here. A pair of members is compared in the methods that have both. The methods disagree on it if two put it in opposite orders, each by more than any stated margin, and it's otherwise too close to tell if one is within that margin. Signs are counted likewise. A percentage is null where the mean size is within the margin. Agreement between methods doesn't show that they're right.", "quantities": [{"quantity": "the barrier from the lowest earlier minimum on the surface to the saddle, in eV", "methods_and_checks": ["Plane-wave PAW DFT on slabs in VASP 6.6.1, with no zero-point terms. A learned potential proposed the structures, r²SCAN+rVV10 converged them, and any other method is a single point on those. This sort of step missed our check against measurements. Against 4 measured apparent activation energies, of silanes with silica's OH and of water with Al–CH₃, with zero-point terms added, r²SCAN+rVV10 was off by 0.27 eV on average (31% of their mean size), and too low in 2. On the same structures the error was 0.26 eV (30%) in HSE06-D3(BJ), 0.28 eV (33%) in rev-vdW-DF2, 0.48 eV (56%) in RPBE. Of 5 differences over 0.3 eV between those cases, r²SCAN+rVV10 had the right sign in 3, and was off by 0.45 eV (55%) on average. One reference was measured in supercritical CO₂, and one is our slope through two measured rates. No barrier of a metal precursor, or on a nitride, was checked. As a rough test of energies, one molecule's ligand exchanges in r²SCAN+rVV10 released this share of a whole cycle's measured heat, which includes the film's condensation: 72% for Al₂O₃. These checks, and any counts of repeated searches, are from calculations in our DFT code, another code. On our DFT code's structures for 81 cases, VASP's barriers and energies differed from that code's by a mean 0.016 eV in r²SCAN+rVV10 (1.4% of their mean size), by 0.009 eV or less in HSE06-D3(BJ) and RPBE (under 1%), and by 0.031 eV in rev-vdW-DF2 (3%). In the 38 quickest of 64 cases that were repeated whole, r²SCAN+rVV10's values differed by a median 0.013 eV (1%). But three of those searches ended with another path or site, and had values up to fourfold, or 1.5 eV, apart. RPBE has no dispersion term, so can put a state that dispersion binds, as it does a large adsorbed molecule, far too high. The methods' agreement is therefore also counted without it. A value “on a cluster” is a hybrid's on the slab, corrected to the named method on a cluster that is cut from it, and so isn't independent of that hybrid's."], "members": [{"member": "Al", "r²SCAN+rVV10": 0.83, "CCSD(T) on a cluster": 1.05, "HSE06-D3(BJ)": 0.92, "rev-vdW-DF2": 0.81, "RPBE": 0.75, "ωB97M-V on a cluster": 1.01}, {"member": "In", "r²SCAN+rVV10": 1.12, "CCSD(T) on a cluster": 1.33, "HSE06-D3(BJ)": 1.27, "rev-vdW-DF2": 1.15, "RPBE": 1.23, "ωB97M-V on a cluster": 1.27}], "agreement": {"margin": 0.03, "all methods but CCSD(T) on a cluster and RPBE and ωB97M-V on a cluster": {"on_each_member's_sign": {"agree": 2, "disagree": 0}, "on_each_pair's_order": {"agree": 1, "disagree": 0}}, "all methods": {"on_each_member's_sign": {"agree": 2, "disagree": 0}, "on_each_pair's_order": {"agree": 1, "disagree": 0}}, "HSE06-D3(BJ) against r²SCAN+rVV10": {"on_each_member's_sign": {"agree": 2, "disagree": 0}, "on_each_pair's_order": {"agree": 1, "disagree": 0}, "mean_difference": 0.12, "mean_absolute_difference_as_percent_of_the_mean_size": 12.3, "mean_absolute_difference_in_changes_between_members_as_percent_of_their_mean_size": 20.7}, "rev-vdW-DF2 against r²SCAN+rVV10": {"on_each_member's_sign": {"agree": 2, "disagree": 0}, "on_each_pair's_order": {"agree": 1, "disagree": 0}, "mean_difference": 0.005, "mean_absolute_difference_as_percent_of_the_mean_size": 2.6, "mean_absolute_difference_in_changes_between_members_as_percent_of_their_mean_size": 17.2}, "CCSD(T) on a cluster against r²SCAN+rVV10": {"on_each_member's_sign": {"agree": 2, "disagree": 0}, "on_each_pair's_order": {"agree": 1, "disagree": 0}, "mean_difference": 0.215, "mean_absolute_difference_as_percent_of_the_mean_size": 22.1, "mean_absolute_difference_in_changes_between_members_as_percent_of_their_mean_size": 3.4}, "RPBE against r²SCAN+rVV10": {"on_each_member's_sign": {"agree": 2, "disagree": 0}, "on_each_pair's_order": {"agree": 1, "disagree": 0}, "mean_difference": 0.015, "mean_absolute_difference_as_percent_of_the_mean_size": 9.7, "mean_absolute_difference_in_changes_between_members_as_percent_of_their_mean_size": 65.5}, "ωB97M-V on a cluster against r²SCAN+rVV10": {"on_each_member's_sign": {"agree": 2, "disagree": 0}, "on_each_pair's_order": {"agree": 1, "disagree": 0}, "mean_difference": 0.165, "mean_absolute_difference_as_percent_of_the_mean_size": 16.9, "mean_absolute_difference_in_changes_between_members_as_percent_of_their_mean_size": 10.3}}}, {"quantity": "the largest rise on the whole way from the reactants to the products, any desorption included, in eV", "methods_and_checks": ["Plane-wave PAW DFT on slabs in VASP 6.6.1, with no zero-point terms. A learned potential proposed the structures, r²SCAN+rVV10 converged them, and any other method is a single point on those. This sort of step missed our check against measurements. Against 4 measured apparent activation energies, of silanes with silica's OH and of water with Al–CH₃, with zero-point terms added, r²SCAN+rVV10 was off by 0.27 eV on average (31% of their mean size), and too low in 2. On the same structures the error was 0.26 eV (30%) in HSE06-D3(BJ), 0.28 eV (33%) in rev-vdW-DF2, 0.48 eV (56%) in RPBE. Of 5 differences over 0.3 eV between those cases, r²SCAN+rVV10 had the right sign in 3, and was off by 0.45 eV (55%) on average. One reference was measured in supercritical CO₂, and one is our slope through two measured rates. No barrier of a metal precursor, or on a nitride, was checked. As a rough test of energies, one molecule's ligand exchanges in r²SCAN+rVV10 released this share of a whole cycle's measured heat, which includes the film's condensation: 72% for Al₂O₃. These checks, and any counts of repeated searches, are from calculations in our DFT code, another code. On our DFT code's structures for 81 cases, VASP's barriers and energies differed from that code's by a mean 0.016 eV in r²SCAN+rVV10 (1.4% of their mean size), by 0.009 eV or less in HSE06-D3(BJ) and RPBE (under 1%), and by 0.031 eV in rev-vdW-DF2 (3%). In the 38 quickest of 64 cases that were repeated whole, r²SCAN+rVV10's values differed by a median 0.013 eV (1%). But three of those searches ended with another path or site, and had values up to fourfold, or 1.5 eV, apart. RPBE has no dispersion term, so can put a state that dispersion binds, as it does a large adsorbed molecule, far too high. The methods' agreement is therefore also counted without it. A value “on a cluster” is a hybrid's on the slab, corrected to the named method on a cluster that is cut from it, and so isn't independent of that hybrid's."], "members": [{"member": "Al", "r²SCAN+rVV10": 0.83, "CCSD(T) on a cluster": 1.05, "HSE06-D3(BJ)": 0.92, "rev-vdW-DF2": 0.81, "RPBE": 0.75, "ωB97M-V on a cluster": 1.01}, {"member": "In", "r²SCAN+rVV10": 1.12, "CCSD(T) on a cluster": 1.33, "HSE06-D3(BJ)": 1.27, "rev-vdW-DF2": 1.15, "RPBE": 1.23, "ωB97M-V on a cluster": 1.27}], "agreement": {"margin": 0.03, "all methods but CCSD(T) on a cluster and RPBE and ωB97M-V on a cluster": {"on_each_member's_sign": {"agree": 2, "disagree": 0}, "on_each_pair's_order": {"agree": 1, "disagree": 0}}, "all methods": {"on_each_member's_sign": {"agree": 2, "disagree": 0}, "on_each_pair's_order": {"agree": 1, "disagree": 0}}, "HSE06-D3(BJ) against r²SCAN+rVV10": {"on_each_member's_sign": {"agree": 2, "disagree": 0}, "on_each_pair's_order": {"agree": 1, "disagree": 0}, "mean_difference": 0.12, "mean_absolute_difference_as_percent_of_the_mean_size": 12.3, "mean_absolute_difference_in_changes_between_members_as_percent_of_their_mean_size": 20.7}, "rev-vdW-DF2 against r²SCAN+rVV10": {"on_each_member's_sign": {"agree": 2, "disagree": 0}, "on_each_pair's_order": {"agree": 1, "disagree": 0}, "mean_difference": 0.005, "mean_absolute_difference_as_percent_of_the_mean_size": 2.6, "mean_absolute_difference_in_changes_between_members_as_percent_of_their_mean_size": 17.2}, "CCSD(T) on a cluster against r²SCAN+rVV10": {"on_each_member's_sign": {"agree": 2, "disagree": 0}, "on_each_pair's_order": {"agree": 1, "disagree": 0}, "mean_difference": 0.215, "mean_absolute_difference_as_percent_of_the_mean_size": 22.1, "mean_absolute_difference_in_changes_between_members_as_percent_of_their_mean_size": 3.4}, "RPBE against r²SCAN+rVV10": {"on_each_member's_sign": {"agree": 2, "disagree": 0}, "on_each_pair's_order": {"agree": 1, "disagree": 0}, "mean_difference": 0.015, "mean_absolute_difference_as_percent_of_the_mean_size": 9.7, "mean_absolute_difference_in_changes_between_members_as_percent_of_their_mean_size": 65.5}, "ωB97M-V on a cluster against r²SCAN+rVV10": {"on_each_member's_sign": {"agree": 2, "disagree": 0}, "on_each_pair's_order": {"agree": 1, "disagree": 0}, "mean_difference": 0.165, "mean_absolute_difference_as_percent_of_the_mean_size": 16.9, "mean_absolute_difference_in_changes_between_members_as_percent_of_their_mean_size": 10.3}}}, {"quantity": "the saddle's energy from the gas, in eV", "methods_and_checks": ["Plane-wave PAW DFT on slabs in VASP 6.6.1, with no zero-point terms. A learned potential proposed the structures, r²SCAN+rVV10 converged them, and any other method is a single point on those. This sort of step missed our check against measurements. Against 4 measured apparent activation energies, of silanes with silica's OH and of water with Al–CH₃, with zero-point terms added, r²SCAN+rVV10 was off by 0.27 eV on average (31% of their mean size), and too low in 2. On the same structures the error was 0.26 eV (30%) in HSE06-D3(BJ), 0.28 eV (33%) in rev-vdW-DF2, 0.48 eV (56%) in RPBE. Of 5 differences over 0.3 eV between those cases, r²SCAN+rVV10 had the right sign in 3, and was off by 0.45 eV (55%) on average. One reference was measured in supercritical CO₂, and one is our slope through two measured rates. No barrier of a metal precursor, or on a nitride, was checked. As a rough test of energies, one molecule's ligand exchanges in r²SCAN+rVV10 released this share of a whole cycle's measured heat, which includes the film's condensation: 72% for Al₂O₃. These checks, and any counts of repeated searches, are from calculations in our DFT code, another code. On our DFT code's structures for 81 cases, VASP's barriers and energies differed from that code's by a mean 0.016 eV in r²SCAN+rVV10 (1.4% of their mean size), by 0.009 eV or less in HSE06-D3(BJ) and RPBE (under 1%), and by 0.031 eV in rev-vdW-DF2 (3%). In the 38 quickest of 64 cases that were repeated whole, r²SCAN+rVV10's values differed by a median 0.013 eV (1%). But three of those searches ended with another path or site, and had values up to fourfold, or 1.5 eV, apart. RPBE has no dispersion term, so can put a state that dispersion binds, as it does a large adsorbed molecule, far too high. The methods' agreement is therefore also counted without it. A value “on a cluster” is a hybrid's on the slab, corrected to the named method on a cluster that is cut from it, and so isn't independent of that hybrid's."], "members": [{"member": "Al", "r²SCAN+rVV10": -0.21, "CCSD(T) on a cluster": 0.11, "HSE06-D3(BJ)": -0.06, "rev-vdW-DF2": -0.17, "RPBE": 0.33, "ωB97M-V on a cluster": 0.08}, {"member": "In", "r²SCAN+rVV10": 0.18, "CCSD(T) on a cluster": 0.47, "HSE06-D3(BJ)": 0.38, "rev-vdW-DF2": 0.32, "RPBE": 0.87, "ωB97M-V on a cluster": 0.42}], "agreement": {"margin": 0.03, "all methods but CCSD(T) on a cluster and RPBE and ωB97M-V on a cluster": {"on_each_member's_sign": {"agree": 2, "disagree": 0}, "on_each_pair's_order": {"agree": 1, "disagree": 0}}, "all methods": {"on_each_member's_sign": {"agree": 1, "disagree": 1}, "on_each_pair's_order": {"agree": 1, "disagree": 0}}, "HSE06-D3(BJ) against r²SCAN+rVV10": {"on_each_member's_sign": {"agree": 2, "disagree": 0}, "on_each_pair's_order": {"agree": 1, "disagree": 0}, "mean_difference": 0.175, "mean_absolute_difference_as_percent_of_the_mean_size": 89.7, "mean_absolute_difference_in_changes_between_members_as_percent_of_their_mean_size": 12.8}, "rev-vdW-DF2 against r²SCAN+rVV10": {"on_each_member's_sign": {"agree": 2, "disagree": 0}, "on_each_pair's_order": {"agree": 1, "disagree": 0}, "mean_difference": 0.09, "mean_absolute_difference_as_percent_of_the_mean_size": 46.2, "mean_absolute_difference_in_changes_between_members_as_percent_of_their_mean_size": 25.6}, "CCSD(T) on a cluster against r²SCAN+rVV10": {"on_each_member's_sign": {"agree": 1, "disagree": 1}, "on_each_pair's_order": {"agree": 1, "disagree": 0}, "mean_difference": 0.305, "mean_absolute_difference_as_percent_of_the_mean_size": 156.4, "mean_absolute_difference_in_changes_between_members_as_percent_of_their_mean_size": 7.7}, "RPBE against r²SCAN+rVV10": {"on_each_member's_sign": {"agree": 1, "disagree": 1}, "on_each_pair's_order": {"agree": 1, "disagree": 0}, "mean_difference": 0.615, "mean_absolute_difference_as_percent_of_the_mean_size": 315.4, "mean_absolute_difference_in_changes_between_members_as_percent_of_their_mean_size": 38.5}, "ωB97M-V on a cluster against r²SCAN+rVV10": {"on_each_member's_sign": {"agree": 1, "disagree": 1}, "on_each_pair's_order": {"agree": 1, "disagree": 0}, "mean_difference": 0.265, "mean_absolute_difference_as_percent_of_the_mean_size": 135.9, "mean_absolute_difference_in_changes_between_members_as_percent_of_their_mean_size": 12.8}}}, {"quantity": "the adsorption energy, in eV", "methods_and_checks": ["Plane-wave PAW DFT on slabs in VASP 6.6.1, with no zero-point terms. A learned potential proposed the structures, r²SCAN+rVV10 converged them, and any other method is a single point on those. This sort of step missed our check against measurements. Against 4 measured apparent activation energies, of silanes with silica's OH and of water with Al–CH₃, with zero-point terms added, r²SCAN+rVV10 was off by 0.27 eV on average (31% of their mean size), and too low in 2. On the same structures the error was 0.26 eV (30%) in HSE06-D3(BJ), 0.28 eV (33%) in rev-vdW-DF2, 0.48 eV (56%) in RPBE. Of 5 differences over 0.3 eV between those cases, r²SCAN+rVV10 had the right sign in 3, and was off by 0.45 eV (55%) on average. One reference was measured in supercritical CO₂, and one is our slope through two measured rates. No barrier of a metal precursor, or on a nitride, was checked. As a rough test of energies, one molecule's ligand exchanges in r²SCAN+rVV10 released this share of a whole cycle's measured heat, which includes the film's condensation: 72% for Al₂O₃. These checks, and any counts of repeated searches, are from calculations in our DFT code, another code. On our DFT code's structures for 81 cases, VASP's barriers and energies differed from that code's by a mean 0.016 eV in r²SCAN+rVV10 (1.4% of their mean size), by 0.009 eV or less in HSE06-D3(BJ) and RPBE (under 1%), and by 0.031 eV in rev-vdW-DF2 (3%). In the 38 quickest of 64 cases that were repeated whole, r²SCAN+rVV10's values differed by a median 0.013 eV (1%). But three of those searches ended with another path or site, and had values up to fourfold, or 1.5 eV, apart. RPBE has no dispersion term, so can put a state that dispersion binds, as it does a large adsorbed molecule, far too high. The methods' agreement is therefore also counted without it. A value “on a cluster” is a hybrid's on the slab, corrected to the named method on a cluster that is cut from it, and so isn't independent of that hybrid's."], "members": [{"member": "Al", "r²SCAN+rVV10": -1.05, "CCSD(T) on a cluster": -0.94, "HSE06-D3(BJ)": -0.98, "rev-vdW-DF2": -0.98, "RPBE": -0.42, "ωB97M-V on a cluster": -0.93}, {"member": "In", "r²SCAN+rVV10": -0.93, "CCSD(T) on a cluster": -0.86, "HSE06-D3(BJ)": -0.89, "rev-vdW-DF2": -0.83, "RPBE": -0.36, "ωB97M-V on a cluster": -0.85}], "agreement": {"margin": 0.03, "all methods but CCSD(T) on a cluster and RPBE and ωB97M-V on a cluster": {"on_each_member's_sign": {"agree": 2, "disagree": 0}, "on_each_pair's_order": {"agree": 1, "disagree": 0}}, "all methods": {"on_each_member's_sign": {"agree": 2, "disagree": 0}, "on_each_pair's_order": {"agree": 1, "disagree": 0}}, "HSE06-D3(BJ) against r²SCAN+rVV10": {"on_each_member's_sign": {"agree": 2, "disagree": 0}, "on_each_pair's_order": {"agree": 1, "disagree": 0}, "mean_difference": 0.055, "mean_absolute_difference_as_percent_of_the_mean_size": 5.6, "mean_absolute_difference_in_changes_between_members_as_percent_of_their_mean_size": 25.0}, "rev-vdW-DF2 against r²SCAN+rVV10": {"on_each_member's_sign": {"agree": 2, "disagree": 0}, "on_each_pair's_order": {"agree": 1, "disagree": 0}, "mean_difference": 0.085, "mean_absolute_difference_as_percent_of_the_mean_size": 8.6, "mean_absolute_difference_in_changes_between_members_as_percent_of_their_mean_size": 25.0}, "CCSD(T) on a cluster against r²SCAN+rVV10": {"on_each_member's_sign": {"agree": 2, "disagree": 0}, "on_each_pair's_order": {"agree": 1, "disagree": 0}, "mean_difference": 0.09, "mean_absolute_difference_as_percent_of_the_mean_size": 9.1, "mean_absolute_difference_in_changes_between_members_as_percent_of_their_mean_size": 33.3}, "RPBE against r²SCAN+rVV10": {"on_each_member's_sign": {"agree": 2, "disagree": 0}, "on_each_pair's_order": {"agree": 1, "disagree": 0}, "mean_difference": 0.6, "mean_absolute_difference_as_percent_of_the_mean_size": 60.6, "mean_absolute_difference_in_changes_between_members_as_percent_of_their_mean_size": 50.0}, "ωB97M-V on a cluster against r²SCAN+rVV10": {"on_each_member's_sign": {"agree": 2, "disagree": 0}, "on_each_pair's_order": {"agree": 1, "disagree": 0}, "mean_difference": 0.1, "mean_absolute_difference_as_percent_of_the_mean_size": 10.1, "mean_absolute_difference_in_changes_between_members_as_percent_of_their_mean_size": 33.3}}}, {"quantity": "the reaction energy, in eV", "methods_and_checks": ["Plane-wave PAW DFT on slabs in VASP 6.6.1, with no zero-point terms. A learned potential proposed the structures, r²SCAN+rVV10 converged them, and any other method is a single point on those. This sort of step missed our check against measurements. Against 4 measured apparent activation energies, of silanes with silica's OH and of water with Al–CH₃, with zero-point terms added, r²SCAN+rVV10 was off by 0.27 eV on average (31% of their mean size), and too low in 2. On the same structures the error was 0.26 eV (30%) in HSE06-D3(BJ), 0.28 eV (33%) in rev-vdW-DF2, 0.48 eV (56%) in RPBE. Of 5 differences over 0.3 eV between those cases, r²SCAN+rVV10 had the right sign in 3, and was off by 0.45 eV (55%) on average. One reference was measured in supercritical CO₂, and one is our slope through two measured rates. No barrier of a metal precursor, or on a nitride, was checked. As a rough test of energies, one molecule's ligand exchanges in r²SCAN+rVV10 released this share of a whole cycle's measured heat, which includes the film's condensation: 72% for Al₂O₃. These checks, and any counts of repeated searches, are from calculations in our DFT code, another code. On our DFT code's structures for 81 cases, VASP's barriers and energies differed from that code's by a mean 0.016 eV in r²SCAN+rVV10 (1.4% of their mean size), by 0.009 eV or less in HSE06-D3(BJ) and RPBE (under 1%), and by 0.031 eV in rev-vdW-DF2 (3%). In the 38 quickest of 64 cases that were repeated whole, r²SCAN+rVV10's values differed by a median 0.013 eV (1%). But three of those searches ended with another path or site, and had values up to fourfold, or 1.5 eV, apart. RPBE has no dispersion term, so can put a state that dispersion binds, as it does a large adsorbed molecule, far too high. The methods' agreement is therefore also counted without it. A value “on a cluster” is a hybrid's on the slab, corrected to the named method on a cluster that is cut from it, and so isn't independent of that hybrid's."], "members": [{"member": "Al", "r²SCAN+rVV10": -1.94, "HSE06-D3(BJ)": -1.81, "rev-vdW-DF2": -1.9, "RPBE": -1.71}, {"member": "In", "r²SCAN+rVV10": -0.99, "CCSD(T) on a cluster": -0.96, "HSE06-D3(BJ)": -0.9, "rev-vdW-DF2": -0.92, "RPBE": -0.86, "ωB97M-V on a cluster": -0.9}], "agreement": {"margin": 0.03, "all methods but RPBE and CCSD(T) on a cluster and ωB97M-V on a cluster": {"on_each_member's_sign": {"agree": 2, "disagree": 0}, "on_each_pair's_order": {"agree": 1, "disagree": 0}}, "all methods": {"on_each_member's_sign": {"agree": 2, "disagree": 0}, "on_each_pair's_order": {"agree": 1, "disagree": 0}}, "HSE06-D3(BJ) against r²SCAN+rVV10": {"on_each_member's_sign": {"agree": 2, "disagree": 0}, "on_each_pair's_order": {"agree": 1, "disagree": 0}, "mean_difference": 0.11, "mean_absolute_difference_as_percent_of_the_mean_size": 7.5, "mean_absolute_difference_in_changes_between_members_as_percent_of_their_mean_size": 4.2}, "rev-vdW-DF2 against r²SCAN+rVV10": {"on_each_member's_sign": {"agree": 2, "disagree": 0}, "on_each_pair's_order": {"agree": 1, "disagree": 0}, "mean_difference": 0.055, "mean_absolute_difference_as_percent_of_the_mean_size": 3.8, "mean_absolute_difference_in_changes_between_members_as_percent_of_their_mean_size": 3.2}, "RPBE against r²SCAN+rVV10": {"on_each_member's_sign": {"agree": 2, "disagree": 0}, "on_each_pair's_order": {"agree": 1, "disagree": 0}, "mean_difference": 0.18, "mean_absolute_difference_as_percent_of_the_mean_size": 12.3, "mean_absolute_difference_in_changes_between_members_as_percent_of_their_mean_size": 10.5}}}]}